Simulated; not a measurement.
{"film": "amorphous In–Ga oxide (In:Ga = 3:1)", "defect": "one added H", "method": "Plane-wave PAW DFT in VASP 6.6.1, with the potentials In_d, Ga_d_GW, Zn, O and H, at 450 eV, in a periodic amorphous cell of about 72 metal atoms, made self-consistent at the one k-point (¼, ¼, ¼). Each run begins with a rough one in PBEsol, which in a charged cell gives a BRMIX warning, as it starts from neutral atoms. Every run is a single point at a structure that r²SCAN relaxed in our DFT code, in a cell that a learned potential had quenched. A defect's structure is a minimum from a search about one site. It needn't be the lowest there, nor its charge the stable one. The cell has one defect for about 100 O, and a uniform background cancels any charge. Its O are matched to the perfect film's by the least movement, which also names any vacant site, and a distance from the defect is from the nearest of that site and its H. r²SCAN and LAK are meta-GGAs, and HSE06 is a screened hybrid. A shift is a core electron's binding energy, as XPS sees it, less its element's mean in the perfect cell. An initial-state shift has no hole, and is that of the depth of r²SCAN's 1s level, for the metals too. A shift with the hole comes from the cost in total energy of taking an electron from one atom's O 1s, In 3d, Ga 2p or Zn 2p shell and out of the cell, while the valence electrons relax, without spin, and the atoms and the other core electrons are held. That cost less the 1s level's depth is set against its mean over eight O, or two atoms of that metal, drawn at random from the perfect cell, and the difference is added to the initial-state shift. A defect's cell is aligned with the perfect one on the levels of the half of the atoms that lie furthest from the defect. The atoms described are any hydroxyl's O, the nearest metal to any H on metal and, where electrons are trapped, the nearby metal or pair of metals whose spheres gain most s electrons in r²SCAN. Beside an H, those must also match the metals that hold the electrons in our DFT code. If that leaves no O or no metal, the most changed one is added, which is that within 4 Å whose 1s level the defect moves most, up or down. In, Ga and Zn count as bonded to O within 2.65, 2.35 and 2.5 Å, and to H within 2.45, 2.2 and 2.25, and H to O within 1.3.", "film's_making": "The film is modelled by 8 cubic, periodic and stoichiometric cells of 180 atoms, with no surface and no hydrogen of their own. A learned potential cooled each from a melt, at 10 K/ps from 1,900 to 700 K, at no pressure. r²SCAN relaxed the cells to zero pressure, though a cube keeps a shear stress of about 1 GPa, and aged them: it put a vacancy (neutral, and +2) or a proton at each O, or a hydride beside each metal atom, relaxed, undid that and relaxed again, and kept any form that was over 0.04 eV lower with no O–O or metal–metal bond. A wider search can still find lower ones. A sputtered or ALD film isn't made so, and its structure may differ.", "known_errors": "An initial-state shift can have the wrong sign beside a defect: in our first 450 or so defects, r²SCAN's hole added 0.4 to 1.0 eV at a hydroxyl, and took 0.3 to 1.0 eV from a metal with trapped electrons, 0.2 ± 0.1 from a hydride's metal and 0.1 ± 0.2 from an O beside a vacancy. Beside a charged defect that was alone, with no free carriers, the shifts would be roughly 0.2 eV higher for each positive charge and lower for each negative one, which can be 100% of them, and that isn't added. The few drawn atoms leave the zero of the shifts with a hole unsure by about 0.04 eV, or 8% of a shift of 0.5 eV. In five defects' cells, a cutoff of 600 eV or four k-points moved r²SCAN's shifts by at most 0.01 eV, or 2% of their mean size. Between gases, such shifts were within about 5% of those of PySCF with all electrons, though each metal had only two or three gases. No larger cell was tried, and no second code has repeated a film.", "lab_check": "Against hydroxyls' measured O 1s shifts in eight crystalline hydroxides and oxyhydroxides, r²SCAN's were 14% (0.16 eV) off on average, mostly too small, which passes our bar of 25%. LAK's and HSE06's were 12% off. In amorphous InGaZnO₄, ZnGa₂O₄ and ZnAl₂O₄, seven separations of O 1s from a metal's line, less the same in that metal's own oxide, were 92% (0.23 eV) off in r²SCAN, which misses that bar, though the sources themselves scatter by 0.1 to 0.3 eV. The shifts of metal–metal bonds in GaSe and InSe had the right sign and were 33% too small, but are too few for a test. No shift at a vacancy or a hydride was checked.", "series": "XPS shifts: added H atoms in amorphous In–Ga oxide (In:Ga = 3:1)", "cell": {"name": "cell 6, site 151", "atoms_with_no_defect": "In54 Ga18 O108", "side_Å": 13.28, "film's_density_g/cm³": 6.51}, "charge": "−1", "hydrogen_is": "H on metal", "atoms_within_4_Å_of_the_defect_or_described_below,_by_their_numbers_in_this_cell,_xyz_in_Å": "H 180: 0.00 0.00 0.00; Ga 61: -0.39 1.54 -0.66; In 9: 0.85 -1.44 1.51; O 117: 0.49 2.21 0.95; O 151: -2.20 -1.32 -0.28; O 80: -1.51 0.99 -2.05; O 119: 2.60 -0.93 0.46; O 100: -0.44 -0.32 2.78; Ga 70: -0.51 1.57 2.36; O 174: 1.29 -1.11 -2.42; O 102: 1.00 2.14 -1.86; O 114: -2.22 1.21 1.67; Ga 55: 2.76 -1.09 -1.31; In 33: -2.66 -0.87 1.71; O 84: -0.37 -3.14 1.03; O 132: -1.08 3.38 -0.73; In 30: -3.13 -0.27 -1.81; Ga 58: -1.78 -3.18 -0.21; In 37: 1.58 0.77 -3.33; In 45: 2.71 2.57 -0.82; O 118: 2.32 -0.39 3.03; O 116: 3.39 0.61 -1.92; O 107: -0.63 -3.46 -1.90", "about_this_form": ["A wider search in r²SCAN has since found a lower form at this site and charge.", "This form came from a search for H on metal, which usually isn't the lowest at this charge: in r²SCAN a hydroxyl beside a metal–metal bond is often lower."], "atoms": [{"line": "O 1s of atom 132", "is": "the most changed O within 4 Å", "neighbours_(and_how_many_O_each_metal_has)": "Ga at 1.96 Å (4 O), In at 2.07 Å (5 O), In at 2.08 Å (5 O)", "from_the_defect_Å": 3.62, "in_the_perfect_film": "Ga at 1.85 Å (4 O), In at 2.05 Å (4 O), In at 2.13 Å (5 O)", "moved_from_there_Å": 0.5, "initial-state_shift_in_r²SCAN_eV": -0.64, "of_which_the_change_from_the_perfect_film_eV": -0.64, "shift_with_the_hole_eV": {"r²SCAN": -0.58, "LAK": -0.6, "HSE06": -0.62}}, {"line": "Ga 2p of atom 61", "is": "the nearest metal to an H on metal", "neighbours": "O at 1.87, 1.93, 1.96 and 1.96 Å; H at 1.73 Å; nearest metal Ga at 3.03 Å", "from_the_defect_Å": 1.72, "in_the_perfect_film": "O at 1.81, 1.81, 1.85 and 1.91 Å; nearest metal Ga at 3.02 Å", "moved_from_there_Å": 0.17, "initial-state_shift_in_r²SCAN_eV": -0.33, "of_which_the_change_from_the_perfect_film_eV": -0.16, "shift_with_the_hole_eV": {"r²SCAN": -0.61, "LAK": -0.58, "HSE06": -0.64}}], "other_atoms_within_4_Å": {"columns": "the atom (and its neighbours), its distance from the defect in Å, its initial-state shift in r²SCAN, and the change in that from the perfect film, in eV", "rows": ["In 9 (5 O and 1 H, was 5 O) 2.25 0.07 0.10", "O 117 (InGa2, was Ga2) 2.45 -0.30 -0.13", "O 151 (In2Ga) 2.58 -0.57 -0.14", "O 80 (In2Ga) 2.73 -0.61 -0.40", "O 119 (In2Ga) 2.80 0.03 0.04", "O 100 (In2Ga2) 2.83 0.62 0.14", "Ga 70 (5 O) 2.88 0.12 0.05", "O 174 (In2Ga) 2.96 -0.15 -0.05", "O 102 (In3Ga) 3.01 0.26 -0.34", "O 114 (In2Ga) 3.03 -0.43 0.16", "Ga 55 (4 O) 3.25 -0.03 0.01", "In 33 (6 O) 3.28 0.08 0.20", "O 84 (In2Ga) 3.33 -0.65 -0.13", "In 30 (6 O) 3.63 -0.21 -0.13", "Ga 58 (6 O) 3.65 -0.36 -0.08", "In 37 (6 O) 3.77 -0.19 -0.12", "In 45 (5 O) 3.82 0.33 -0.10", "O 118 (In3Ga) 3.84 -0.62 -0.03", "O 116 (In2Ga2) 3.94 0.69 -0.11", "O 107 (In3Ga) 4.00 -0.02 -0.04"]}, "initial-state_shifts_in_r²SCAN_of_the_cell's_108_O": {"mean_change_from_the_perfect_film_of_the_13_within_4_Å_eV": -0.13, "greatest_eV": {"here": 0.76, "at_the_same_sites_in_the_perfect_film": 0.85}, "number_over_+0.8_eV": {"here": 0, "at_the_same_sites_in_the_perfect_film": 3}}, "rough_addition_to_the_shifts_beside_the_defect_if_it_were_alone,_with_no_background_or_free_carriers,_as_a_point_charge_in_the_film's_calculated_static_permittivity_eV": -0.17, "mean_seconds_for_one_hole_on_16_vCPUs,_with_the_last_two_starting_from_r²SCAN's_orbitals": {"the start in PBEsol": 276, "r²SCAN": 428, "LAK": 572, "HSE06": 2598}, "run_times": ["r²SCAN ground state, with core levels and field gradients, in VASP, 2 runs (180 to 181 atoms): 853 to 1,046 s each on 16 vCPUs (AMD EPYC, Intel Xeon).", "single points with a core hole in r²SCAN, then LAK, then HSE06, in VASP, 2 runs (181 atoms): 3,569 to 4,184 s each on 16 vCPUs (AMD EPYC, Intel Xeon).", "LAK ground state, with core levels and field gradients, in VASP (181 atoms): 1,011 s on 16 vCPUs (Intel Xeon).", "HSE06 ground state, with core levels and field gradients, in VASP (181 atoms): 2,257 s on 16 vCPUs (AMD EPYC)."]}